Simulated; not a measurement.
{"material": "amorphous Si₆₆Al₃₄ oxynitride with 64% N", "family": "silicate glasses and oxynitrides", "design": {"base": "Si", "second": "Al", "second_percent": 34, "third": null, "third_percent": 0, "fourth": null, "fourth_percent": 0, "nitrogen": 64}, "nominal_atomic_percent": {"Al": 14.25, "N": 37.18, "O": 20.91, "Si": 27.66}, "method": "One cell of this glass, which learned potentials quenched from the melt and DFT then relaxed. One cell's values scatter about the glass's. Springs kept the hot anions from pairing. So fast a quench leaves more disorder than a real glass has, and the composition may really crystallise or unmix. VASP then calculated the cells in r²SCAN+rVV10 at one k-point, without spin. A cell counts as relaxed if no force is over 0.15 eV/Å. A learned potential proposes how the ions follow a strain or a field, and directions in which it slides are pinned. That can leave one cell's modulus a fifth too high. The moduli are Voigt's averages, an upper bound. Neighbours are counted within 1.32 times the cation's usual distance to its three nearest anions, and their means are over the cations. The mean bond length averages each kind of bond's median. The formation energy is from the elements' crystals and molecules, whose runs had their own cutoff and k-meshes, with no correction. The electrons' responses are plain r²SCAN's. The spectrum is of independent electrons on a finer mesh, with the empty bands raised by HSE06's shift. Tauc's line is fitted where α is 30,000 to 200,000 per cm, and no gap is given where it ends well below the cells' lowest transitions. The index is at 633 nm, from ε∞ in a finite field, with that spectrum's dispersion.", "check_against_measurements": {"summary": "Against measurements on dense films and bulk glasses of oxides and oxynitrides, this method's mean error, and its root-mean-square error in a change, were: density 1% low and 5% (45 cases); Young's modulus 18% low and 21% (29 cases); index 1% high and 3% (34 cases); dielectric constant κ 3% low and 37% (76 cases); Tauc gap 13% low and 23% (31 cases, and 1 with no value). Over amorphous materials of all sorts, they were 1% high and 2% for 50 bond lengths, and 1% high and 13% for 53 coordination numbers. No formation energy or thermal conductivity was compared.", "properties": {"density": {"bar": "met", "least_change_taken_as_resolved": "12%"}, "Young's modulus": {"bar": "missed, with an error in a change of 21% (23% among films), against a bar of 11% and 64% for predicting no change", "least_change_taken_as_resolved": "26%"}, "refractive index": {"bar": "missed, with an error in a change of 4.1% among films, against a bar of 3.5% and 19% for predicting no change", "least_change_taken_as_resolved": "7%"}, "dielectric constant κ": {"bar": "missed, with an error in a change of 37% (45% among films), against a bar of 15% and 90% for predicting no change", "least_change_taken_as_resolved": "45%"}, "Tauc gap": {"bar": "missed, with an error in a change of 23%, against a bar of 9% and 39% for predicting no change", "least_change_taken_as_resolved": "26%"}, "mean bond length": {"bar": "missed, with an error in a change of 2.7% among films, against a bar of 2% and 22% for predicting no change", "least_change_taken_as_resolved": "4%"}, "mean coordination number": {"bar": "missed, with an error in a change of 13% (15% among films), against a bar of 10% and 69% for predicting no change", "least_change_taken_as_resolved": "17%"}}}, "atoms_in_the_cell": {"Al": 14, "N": 36, "O": 21, "Si": 27}, "density_g_per_cm3": 2.899, "youngs_modulus_gpa": 192.354, "mean_coordination": 4.049, "mean_bond_length_angstrom": 1.764, "formation_energy_ev_per_atom": -1.772, "bulk_modulus_gpa": 124.721, "shear_modulus_gpa": 77.378, "failures": [], "structure_from_the_learned_potential": {"cubic_cell_side_angstrom": 10.432, "positions_angstrom": {"Al": [[5.866, 7.139, 3.328], [7.733, 0.641, 2.005], [1.99, 3.208, 4.724], [3.2, 8.224, 8.094], [9.024, 0.076, 4.743], [2.715, 8.207, 2.553], [3.508, 3.06, 7.04], [6.594, 4.317, 6.872], [6.245, 8.134, 6.511], [8.718, 7.168, 3.388], [2.312, 6.255, 10.213], [10.297, 9.704, 2.602], [2.096, 9.617, 0.384], [3.722, 5.169, 2.457]], "N": [[1.049, 4.808, 4.621], [7.251, 6.73, 2.267], [0.741, 5.535, 0.361], [7.291, 3.599, 8.462], [10.205, 3.456, 9.088], [9.072, 4.44, 6.734], [2.545, 9.388, 6.553], [6.525, 3.776, 5.124], [8.372, 5.778, 4.6], [1.008, 2.981, 6.37], [6.547, 1.75, 1.01], [9.299, 0.872, 3.02], [7.414, 3.87, 2.595], [9.388, 3.173, 4.313], [0.407, 10.123, 0.893], [1.1, 1.169, 8.33], [2.94, 9.651, 9.213], [1.517, 9.5, 3.681], [6.324, 0.94, 8.602], [9.928, 9.417, 8.616], [8.092, 10.265, 0.326], [1.948, 7.802, 0.923], [8.587, 5.185, 0.337], [1.442, 2.02, 3.373], [3.232, 10.268, 1.896], [7.492, 9.091, 7.509], [9.447, 7.854, 0.495], [6.174, 10.308, 2.981], [0.026, 6.89, 2.835], [10.372, 10.117, 5.979], [7.372, 0.409, 5.518], [3.577, 1.241, 7.116], [3.588, 5.311, 0.694], [4.625, 3.416, 2.796], [8.858, 1.447, 7.569], [6.815, 6.245, 6.98]], "O": [[8.994, 8.946, 3.69], [1.178, 7.46, 5.25], [6.491, 8.166, 4.703], [10.102, 3.171, 1.496], [6.848, 7.065, 9.799], [5.441, 9.799, 0.393], [3.49, 0.755, 4.448], [2.531, 6.767, 8.595], [5.196, 3.293, 7.338], [9.24, 7.488, 6.321], [9.021, 6.849, 8.568], [5.036, 5.425, 8.865], [4.577, 8.202, 2.572], [6.054, 4.532, 0.79], [5.089, 9.69, 5.743], [3.682, 3.661, 5.283], [2.608, 6.463, 3.233], [4.807, 2.998, 9.789], [2.542, 3.585, 8.406], [4.932, 5.678, 3.823], [5.001, 7.82, 7.81]], "Si": [[1.109, 2.898, 8.109], [3.694, 0.105, 5.911], [8.852, 3.183, 8.055], [9.577, 9.516, 10.367], [10.214, 0.367, 7.599], [6.315, 9.916, 4.595], [8.467, 6.752, 10.086], [7.452, 0.39, 7.307], [5.941, 2.604, 8.663], [2.511, 0.303, 8.056], [5.066, 4.018, 4.334], [4.908, 9.785, 1.927], [5.994, 6.65, 8.495], [6.046, 3.101, 1.845], [10.085, 4.263, 0.236], [8.48, 6.034, 6.272], [7.433, 5.224, 1.561], [7.946, 4.13, 4.184], [0.39, 7.001, 1.174], [10.287, 3.968, 5.557], [1.203, 9.087, 5.407], [2.376, 0.567, 3.24], [10.184, 2.376, 2.946], [8.981, 8.283, 7.749], [1.123, 6.35, 4.026], [4.717, 4.578, 10.203], [6.586, 0.431, 10.265]]}}, "structure_relaxed_by_dft": {"cubic_cell_side_angstrom": 10.422, "positions_angstrom": {"Al": [[5.849, 7.128, 3.32], [7.721, 0.633, 2.0], [1.991, 3.21, 4.725], [3.201, 8.216, 8.087], [9.015, 0.092, 4.739], [2.704, 8.207, 2.553], [3.517, 3.057, 7.039], [6.607, 4.3, 6.875], [6.23, 8.131, 6.499], [8.698, 7.169, 3.385], [2.312, 6.259, 10.202], [10.288, 9.694, 2.599], [2.094, 9.61, 0.378], [3.702, 5.165, 2.463]], "N": [[1.038, 4.804, 4.616], [7.241, 6.728, 2.254], [0.747, 5.532, 0.366], [7.284, 3.587, 8.477], [10.198, 3.451, 9.084], [9.047, 4.428, 6.732], [2.548, 9.377, 6.544], [6.514, 3.764, 5.124], [8.366, 5.769, 4.592], [1.012, 2.998, 6.375], [6.542, 1.741, 1.007], [9.287, 0.876, 3.01], [7.393, 3.867, 2.593], [9.373, 3.169, 4.313], [0.412, 10.124, 0.894], [1.105, 1.165, 8.321], [2.956, 9.644, 9.207], [1.519, 9.494, 3.676], [6.312, 0.933, 8.587], [9.925, 9.407, 8.603], [8.093, 10.262, 0.317], [1.944, 7.798, 0.919], [8.58, 5.179, 0.336], [1.44, 2.023, 3.376], [3.232, 10.265, 1.892], [7.489, 9.082, 7.488], [9.441, 7.853, 0.49], [6.169, 10.297, 2.971], [0.019, 6.892, 2.836], [10.367, 10.12, 5.965], [7.362, 0.417, 5.508], [3.589, 1.24, 7.107], [3.579, 5.311, 0.697], [4.613, 3.42, 2.792], [8.85, 1.444, 7.566], [6.812, 6.238, 6.972]], "O": [[8.974, 8.946, 3.685], [1.188, 7.457, 5.242], [6.487, 8.15, 4.689], [10.096, 3.184, 1.504], [6.84, 7.06, 9.782], [5.439, 9.767, 0.389], [3.493, 0.751, 4.441], [2.521, 6.759, 8.58], [5.196, 3.299, 7.341], [9.243, 7.476, 6.318], [9.015, 6.839, 8.56], [5.034, 5.411, 8.859], [4.566, 8.193, 2.57], [6.046, 4.516, 0.776], [5.089, 9.66, 5.73], [3.677, 3.652, 5.284], [2.598, 6.462, 3.222], [4.788, 2.98, 9.796], [2.552, 3.571, 8.41], [4.915, 5.677, 3.839], [4.989, 7.802, 7.791]], "Si": [[1.114, 2.896, 8.11], [3.7, 0.103, 5.906], [8.839, 3.168, 8.059], [9.575, 9.516, 10.352], [10.211, 0.368, 7.589], [6.317, 9.902, 4.58], [8.458, 6.746, 10.08], [7.442, 0.39, 7.295], [5.929, 2.596, 8.669], [2.522, 0.306, 8.052], [5.059, 4.01, 4.333], [4.902, 9.777, 1.921], [5.987, 6.633, 8.478], [6.03, 3.091, 1.838], [10.079, 4.266, 0.233], [8.475, 6.029, 6.264], [7.419, 5.217, 1.555], [7.931, 4.12, 4.182], [0.388, 6.999, 1.175], [10.27, 3.966, 5.559], [1.206, 9.083, 5.4], [2.377, 0.575, 3.231], [10.173, 2.378, 2.947], [8.973, 8.276, 7.741], [1.115, 6.342, 4.022], [4.696, 4.566, 10.193], [6.579, 0.418, 10.246]]}}, "run_times": ["melt and quench on the learned potential PET-MAD-S 1.6 (with VASP's single points, to correct its pressure), 6 runs (98 to 100 atoms): 5,438 to 6,387 s each on 4 vCPUs (AMD EPYC).", "r²SCAN+rVV10 relaxation in VASP, 6 runs (98 to 100 atoms): 139 to 408 s each on 16 vCPUs (AMD EPYC, Intel Xeon).", "r²SCAN response to a field in VASP, 4 runs (98 to 100 atoms): 395 to 969 s each on 16 vCPUs (AMD EPYC, Intel Xeon).", "r²SCAN+rVV10 force constants in VASP, 4 runs (98 to 100 atoms): 364 to 588 s each on 16 vCPUs (AMD EPYC, Intel Xeon).", "r²SCAN+rVV10 elastic constants in VASP, 6 runs (98 to 100 atoms): 412 to 1,019 s each on 16 vCPUs (AMD EPYC, Intel Xeon).", "HSE06 levels in VASP, 4 runs (98 to 100 atoms): 69 to 143 s each on 16 vCPUs (AMD EPYC, Intel Xeon).", "r²SCAN optical spectrum in VASP, 4 runs (98 to 100 atoms): 254 to 533 s each on 16 vCPUs (AMD EPYC, Intel Xeon)."]}